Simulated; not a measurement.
{"title": "On bare anatase TiO₂(101), one Ti atom takes 3 CH₃COO", "sort": "removal by an acid", "process": "A model of a step in thermal atomic layer etching. Materials and reagents are varied systematically, so this pair needn't be a known or workable etch.", "surface": "bare anatase TiO₂(101). The reacting atom is one of the top Ti atoms, chosen for its low coordination. It starts with 5 O as neighbours.", "notation": "Each energy is that of its equation's right side less the left, so it's negative where energy is released. What isn't in square brackets is a gas.", "series": [{"series": "On oxides, a metal atom takes 3 CH₃COO", "what_changes": "the surface", "here": "bare anatase TiO₂(101)"}, {"series": "On bare anatase TiO₂(101), one Ti atom takes 3 of an anionic ligand", "what_changes": "the ligand", "here": "CH₃COO"}, {"series": "On bare anatase TiO₂(101), one Ti atom takes one CH₃COO after another", "what_changes": "their number", "here": 3}], "method": {"slab": "The slab was cut from the bulk crystal, with 4 corrugated layers, of which the lowest is held. Its back is bare and relaxed. For this record DFT relaxed all but the 48 held atoms of the slab's 192 (Ti₆₄O₁₂₈), in a periodic cell of 12.73 by 12.73 Å at 107° (1.55 nm²) that is 32.5 Å high.", "dft": "Plane-wave PAW DFT in our DFT code, with a cutoff of 570 eV (around which the plane waves fade out), the Γ point alone, Gaussian smearing of 0.02 eV and a dipole correction. Each gas is one molecule in a box, at the same cutoff. Structures were converged on r²SCAN+rVV10's own forces, to 0.03 eV/Å unless a doubt says otherwise, by our optimiser, in which a learned potential only chooses the next point. Each energy is then a single point with a search for lower electronic states, magnetic ones included. The values in HSE06-D3(BJ), rev-vdW-DF2, RPBE and ωB97M-V are such single points on r²SCAN+rVV10's structures, and not those methods' own minima or saddles. RPBE has no dispersion term, so can put a state that dispersion binds, as it does a large adsorbed molecule, far too high.", "search": "Each changed surface was searched with the potential PET-MAD-S 1.6, learned from r²SCAN without spin, with D3(BJ) added, in 432 to 624 relaxations from random starts, short hot dynamics, ligands placed anew, hops of anions and hops of protons. Only forms in which every ligand is whole and bonded to the reacting atom, and no other metal atom has moved by over 1.6 Å, were counted. Those counts include a deeper search, from new starts and with more moves of anions, for the surface with 2 CH₃COO on its Ti atom and 2 H on its O atoms and the surface with 3 CH₃COO on its Ti atom and 3 H on its O atoms. More starts were then made from these states' forms and their relatives' (with other ligands, or more or fewer, on this slab or a like one), and most were first relaxed and ranked with a second learned potential. Such a start led DFT to the given form of [the surface with 2 CH₃COO on its Ti atom and 2 H on its O atoms]. This record's counts and times leave out that ranking, and the starts that weren't kept. Molecules' shapes and spins were searched with the learned potential OrbMol-v2. DFT relaxed the lowest one or few of each, and its own lowest is given. A lower form may exist."}, "known_errors": ["This sort missed our check against whether acetylacetone etches oxide powders continuously, a little or not at all, which tests only an order. Over 9 cases, the energy of an atom's whole removal from one flat face in r²SCAN+rVV10 put 7 of 20 like pairs (35%) in the measured order, where the mark was 75% and chance gives 50%. So these energies alone don't tell which oxides an acid etches. No other acid was tested. Split afterwards, 4 of 6 pairs of one valence were right, but only 3 of the other 14. The likely reason is that these energies lack the entropy of the gas that is used up, and so favour a metal that takes more ligands.", "A search with twice the effort and another seed led DFT to a form of one of the changed surfaces over 0.1 eV lower in 11 of 46 repeated cases (by up to 1.33 eV). Those repeats were made without any deeper search. On halides, slabs with 1.5 to 2.1 times the atoms changed 12 cases' energies by 0.076 eV on average (2.1% of their mean size), and by at most 0.22. VASP, on the same structures and where it found the same total moments, changed 26 cases' energies by 0.035 eV on average (1.3% of their mean size), and by at most 0.18. A finer k-mesh changed 24 cases' energies by 0.007 eV on average (0.2% of their mean size), and by at most 0.08.", "With two or more ligands on the atom, one search alone can miss a far lower form. ", "Molecules and crystals passed our check of the changes between like cases, against measured or tabulated enthalpies, which include the vibrations that these energies lack. r²SCAN+rVV10's mean errors, with their shares of the enthalpies' mean size, were 0.17 eV (5%) for 19 sublimations of halides, 0.10 eV (9%) for 13 gaseous dimers and adducts, 0.31 eV (33%) for 9 gas reactions that each exchange two to four F for Cl (half of it from InF₃ alone) and 0.33 eV (35%) for 4 reactions that form gaseous acetylacetonates. In the first two groups its values mostly lie above the enthalpies. On r²SCAN+rVV10's structures the four shares were 4, 8, 50 and 52% in HSE06-D3(BJ); 11, 10, 39 and 46% in rev-vdW-DF2; 43, 42, 41 and 53% in RPBE; 4, 5, 35 and 24% in ωB97M-V.", "Energies are electronic ones, extrapolated to no smearing, with no zero-point, thermal or entropy terms and no spin–orbit coupling. They hold for this slab and coverage, and the slab's size wasn't varied for this case.", "These are differences between minima. No barrier was calculated, nor any decomposition of the ligands, and each gas is the one written molecule, though some would condense or form larger ones."], "values": [{"quantity": "energy to take up the last ligand from its acid", "definition": "[the surface with 2 CH₃COO on its Ti atom and 2 H on its O atoms] + CH₃COOH → [the surface with 3 CH₃COO on its Ti atom and 3 H on its O atoms]", "eV": {"r²SCAN+rVV10": -0.82, "HSE06-D3(BJ)": -0.67, "rev-vdW-DF2": -0.52, "RPBE": 0.62, "ωB97M-V": -0.77}, "agreement": "The 4 methods with dispersion agree on the sign, and span 0.30 eV, or 37% of r²SCAN+rVV10's value. RPBE, without dispersion, has the opposite sign to r²SCAN+rVV10."}], "notes": ["With 2 CH₃COO, 1 of the surface's own O has changed site. That state's energy includes this, on which the methods can differ much.", "In the search for the surface with 3 CH₃COO on its Ti atom and 3 H on its O atoms, the learned potential met a form 0.45 eV below its own lowest, in which a ligand was no longer bonded to the reacting atom, and which DFT didn't calculate. That form was passed over, so the state may be metastable.", "With 3 CH₃COO, 1 of the surface's own O has changed site. That state's energy includes this, on which the methods can differ much."], "states": {"about": "All of these are r²SCAN+rVV10's, unless a key names another method. An atom's number is its place in the cell, and a bonded neighbour is any atom within about 1.3 times the sum of the covalent radii. A slab's gap and edges are those of the whole thin slab at its k-points, surface states and underside included, so they aren't the material's own. The dipole is the whole cell's, and is positive where its positive end is on top. Numbers differ from state to state. Positions are those of the reacting atom, its ligands and their bonded neighbours, or of the atoms around a vacancy, with the vacuum along +z.", "each": [{"state": "the starting surface", "formula": "Ti₆₄O₁₂₈", "bonded_neighbours_Å": {"Ti181": "O149 1.77, O189 1.82, O173 1.97, O175 1.97, O164 2.03"}, "bonds_that_tie_it_to_the_surface_Å": {"Ti181": [1.77, 1.82, 1.97, 1.97, 2.03]}, "bader_charges_e": {"Ti181": 2.29}, "gap_eV": {"r²SCAN+rVV10": 2.84, "HSE06-D3(BJ)": 3.98}, "band_edges_from_the_vacuum_eV": {"r²SCAN+rVV10": {"highest_filled": -7.83, "lowest_empty": -4.99}, "HSE06-D3(BJ)": {"highest_filled": -8.55, "lowest_empty": -4.58}}, "dipole_e_Å": 0.01}, {"state": "the surface with 2 CH₃COO on its Ti atom and 2 H on its O atoms", "formula": "Ti₆₄C₄H₈O₁₃₂", "other_starts_relaxed_by_dft_lie_higher_by_eV": [0.33, 0.59, 0.6, 0.7, 0.95], "bonded_neighbours_Å": {"Ti181": "O164 1.86, O149 1.87, O175 1.90, O195 1.99, O173 1.99, O202 2.42", "H193": "O189 0.97", "H194": "O189 0.97"}, "bonds_that_tie_it_to_the_surface_Å": {"Ti181": [1.86, 1.87, 1.9, 1.99]}, "ligands'_bonds_to_metal_atoms_Å": ["CH₃COO: O195–Ti181 1.99, O198–Ti183 2.09", "CH₃COO: O202–Ti157 2.07, O202–Ti181 2.42, O205–Ti182 2.15"], "rise_from_its_starting_place_Å": 0.09, "bader_charges_e": {"Ti181": 2.34, "O195": -1.24, "O198": -1.24, "O202": -1.27, "O205": -1.25, "sum over the ligands": -1.31}, "gap_eV": {"r²SCAN+rVV10": 2.81, "HSE06-D3(BJ)": 3.96}, "dipole_e_Å": 0.61}, {"state": "the surface with 3 CH₃COO on its Ti atom and 3 H on its O atoms", "formula": "Ti₆₄C₆H₁₂O₁₃₄", "other_starts_relaxed_by_dft_lie_higher_by_eV": [0.06, 0.25, 0.77, 0.83, 0.92, 0.93], "bonded_neighbours_Å": {"Ti181": "O164 1.90, O149 1.92, O175 1.95, O173 2.04, O203 2.09, O210 2.19, O197 2.40", "H193": "O189 0.97", "H201": "O186 0.97", "H202": "O189 0.97"}, "bonds_that_tie_it_to_the_surface_Å": {"Ti181": [1.9, 1.92, 1.95, 2.04]}, "ligands'_bonds_to_metal_atoms_Å": ["CH₃COO: O194–Ti182 2.09, O197–Ti157 2.08, O197–Ti181 2.40", "CH₃COO: O203–Ti181 2.09, O206–Ti183 2.03", "CH₃COO: O210–Ti181 2.19, O213–Ti179 2.03"], "rise_from_its_starting_place_Å": 0.32, "bader_charges_e": {"Ti181": 2.36, "O194": -1.25, "O197": -1.27, "O203": -1.24, "O206": -1.23, "O210": -1.26, "O213": -1.25, "sum over the ligands": -1.97}, "gap_eV": {"r²SCAN+rVV10": 2.69, "HSE06-D3(BJ)": 3.85}, "band_edges_from_the_vacuum_eV": {"r²SCAN+rVV10": {"highest_filled": -6.73, "lowest_empty": -4.04}, "HSE06-D3(BJ)": {"highest_filled": -7.5, "lowest_empty": -3.65}}, "dipole_e_Å": 0.79}, {"state": "CH₃COOH", "formula": "C₂H₄O₂", "bonded_neighbours_Å": {"H1": "O2 0.97"}, "bader_charges_e": {"H1": 0.59, "O5": -1.23}}]}, "run_times": ["r²SCAN+rVV10 relaxation in our DFT code, with the learned potential PET-MAD choosing the steps, 15 runs (192 to 216 atoms): 111 to 404 s each on 16 vCPUs (AMD EPYC, AMD EPYC 9755, Intel Xeon).", "r²SCAN+rVV10 single point in our DFT code, with a search for lower electronic states, 15 runs (192 to 216 atoms): 234 to 919 s each on 16 vCPUs (AMD EPYC, AMD EPYC 9755, Intel Xeon, Intel Xeon 6975P-C, Intel Xeon Platinum 8259CL).", "search for low forms with the learned potential PET-MAD and D3(BJ), 7 runs (195 to 216 atoms): 2,716 to 9,593 s each on 16 vCPUs (AMD EPYC, Intel Xeon).", "search for low forms with the learned potential PET-MAD and D3(BJ) (192 atoms): 4,160 s on 32 vCPUs (AMD EPYC).", "rev-vdW-DF2 single point in our DFT code, with a search for lower electronic states, 3 runs (192 to 216 atoms): 201 to 890 s each on 16 vCPUs (AMD EPYC, AMD EPYC 9755, Intel Xeon).", "RPBE single point in our DFT code, with a search for lower electronic states, 3 runs (192 to 216 atoms): 111 to 264 s each on 16 vCPUs (AMD EPYC 9755, Intel Xeon).", "HSE06-D3(BJ) single point in our DFT code, with a search for lower electronic states (192 atoms): 30 s on one H200.", "ωB97M-V single point in our DFT code, with a search for lower electronic states (192 atoms): 55 s on one H200.", "HSE06-D3(BJ) single point in our DFT code, with a search for lower electronic states, 2 runs (208 to 216 atoms): 31 to 32 s each on one H100.", "ωB97M-V single point in our DFT code, with a search for lower electronic states, 2 runs (208 to 216 atoms): 84 to 89 s each on one H100.", "search for a molecule's low forms with the learned potential OrbMol-v2 (8 atoms): 14 s on 8 vCPUs (Intel Xeon).", "r²SCAN+rVV10 relaxation of a molecule in our DFT code, with the learned potential OrbMol-v2 choosing the steps (8 atoms): 18 s on 16 vCPUs (AMD EPYC).", "r²SCAN+rVV10 single point of a molecule in our DFT code, with a search for lower electronic states (8 atoms): 40 s on 8 vCPUs (AMD EPYC).", "rev-vdW-DF2 single point of a molecule in our DFT code, with a search for lower electronic states (8 atoms): 25 s on 8 vCPUs (AMD EPYC).", "RPBE single point of a molecule in our DFT code, with a search for lower electronic states (8 atoms): 12 s on 8 vCPUs (AMD EPYC).", "HSE06-D3(BJ) single point of a molecule in our DFT code, with a search for lower electronic states (8 atoms): 28 s on 8 vCPUs (AMD EPYC).", "ωB97M-V single point of a molecule in our DFT code, with a search for lower electronic states (8 atoms): 117 s on 8 vCPUs (AMD EPYC)."]}